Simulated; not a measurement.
{"formula": "YSF", "space_group": "P4/nmm", "property": "Seebeck coefficient against doping and temperature", "of": {"carriers": "holes"}, "method": {"name": "Boltzmann equation at a constant relaxation time, on HSE06's bands with spin–orbit coupling, as our own script fitted them to its levels and r²SCAN's", "program": "The DFT code and BoltzTraP2 26.3.1"}, "notes": ["BoltzTraP2 interpolated the bands from 131 k-points that symmetry leaves distinct, and misses further points near the edges by about 3 meV.", "Each mass is that of one parabolic band with as many holes and the same conductivity or Seebeck coefficient.", "While one sign of carrier conducts, the coefficient depends on how the relaxation time changes with energy, and not on its length. The second set of values has scattering in proportion to the density of states, which in doped crystals missed measurements by more, nearly always falling short, and sometimes had the wrong sign.", "Doping only moves the Fermi level in the static crystal's bands, which is crude at 10²¹ per cm³. Phonon drag and polarons are left out, and whether the crystal can be so doped or so heated isn't calculated.", "The remaining notes are on the crystal's structure and ground state.", "The gap in r²SCAN is typically 20 to 30% too narrow, by our tests."], "caution": "Some of these results are doubtful; see the notes after them.", "structure": {"origin_choice": 2, "cell": {"a": 3.777, "c": 6.822}, "sites": [["Y", "2c", 0.25, 0.25, 0.227], ["S", "2c", 0.25, 0.25, 0.6457], ["F", "2a", 0.75, 0.25, 0]], "relaxed_in": "r²SCAN", "starting_structure": "a calculated one from the Materials Project"}, "values": {"net_doping_per_cm3": [1e+18, 1e+19, 1e+20, 1e+21], "seebeck_coefficient_microvolt_per_K": {"300 K": [518, 323, 157, 42], "600 K": [632, 435, 246, 99], "900 K": [704, 506, 313, 150]}, "seebeck_coefficient_with_scattering_by_density_of_states_microvolt_per_K": {"300 K": [436, 244, 93, -22], "600 K": [549, 352, 168, 16], "900 K": [614, 416, 224, 59]}, "seebeck_coefficient_by_axis_microvolt_per_K": {"a": {"300 K": [518, 324, 157, 37], "600 K": [630, 433, 243, 93], "900 K": [701, 503, 309, 147]}, "c": {"300 K": [492, 299, 148, 160], "600 K": [717, 521, 346, 190], "900 K": [796, 598, 403, 206]}}, "conductivity_over_relaxation_time_1e18_per_ohm_m_s": {"300 K": [0.042, 0.41, 3.8, 28], "600 K": [0.035, 0.35, 3.3, 25], "900 K": [0.028, 0.28, 2.7, 22]}, "conductivity_over_relaxation_time_by_axis_1e18_per_ohm_m_s": {"a": {"300 K": [0.061, 0.61, 5.6, 40], "600 K": [0.051, 0.51, 4.9, 35], "900 K": [0.04, 0.4, 3.9, 30]}, "c": {"300 K": [0.0027, 0.026, 0.2, 3.6], "600 K": [0.0026, 0.026, 0.27, 4.1], "900 K": [0.0033, 0.033, 0.34, 4.1]}}, "fermi_level_below_the_valence_band_top_eV": {"300 K": [-0.09, -0.03, 0.05, 0.22], "600 K": [-0.24, -0.12, 0.01, 0.19], "900 K": [-0.43, -0.25, -0.07, 0.15]}, "conductivity_mass_in_electron_masses": {"300 K": [0.67, 0.68, 0.74, 1.0], "600 K": [0.81, 0.81, 0.84, 1.1], "900 K": [1.0, 1.0, 1.0, 1.3]}, "seebeck_mass_in_electron_masses": {"300 K": [1.2, 1.2, 1.4, 1.4], "600 K": [1.5, 1.5, 1.5, 1.8], "900 K": [1.7, 1.7, 1.7, 2.0]}, "highest_power_factor_over_relaxation_time_1e10_W_per_m_K2_s": {"300 K": 10, "600 K": 26, "900 K": 49}, "doping_at_that_power_factor_per_cm3": {"300 K": 2e+20, "600 K": 4e+20, "900 K": 1e+21}, "seebeck_coefficient_at_that_power_factor_microvolt_per_K": {"300 K": 108, "600 K": 148, "900 K": 150}, "gap_of_these_bands_eV": 2.23}, "ground_state": {"method": "r²SCAN", "program": "dft", "energy_above_hull_meV_per_atom": 0, "magnetic_order": "none"}, "notes_on_the_results": {"notes": ["The bands are r²SCAN's, corrected by a fit to HSE06's own levels at 60 k-points. Near the edges the fit misses a point that is left out of it by about 3 meV, on average.", "The bands have a gap of 2.23 eV, against a gap of 1.73 eV in r²SCAN with spin–orbit coupling.", "Within 0.3 eV of their top, the valence bands have maxima at Γ (one valley) and at Γ (one valley, 0.09 eV lower).", "The values without an axis are for grains of all orientations side by side. It can conduct under 5% as well along c as it does at best, so the coefficient there is of little use.", "The highest power factor is sought among the dopings of 10¹⁷ to 10²¹ per cm³ that give the coefficient the carriers' own sign, and leave the Fermi level within 0.5 eV of the gap. At 900 K it is still rising at one of those limits.", "The remaining notes are on the crystal's structure and ground state.", "Only estimates put some other structures of this formula higher, so one may still be lower. They rest partly on a stored DFT result in the DFT code's r²SCAN, and partly on a structure that a learned potential relaxed, and DFT didn't."], "on_the_method": {"known_error": "In our only tests with gaps over 1 eV in r²SCAN, on three oxides and TiCoSb, whose gaps reach 2.2 eV, it fell short of all 14 measured coefficients, typically by a third."}}, "run_times": {"this_property": ["r²SCAN+SOC single point with band energies, 5 runs (6 atoms, 100 k-points): from 9 s (bands at 11 k-points) to 15 s (bands at 50 k-points) on 4 vCPUs (AMD EPYC), summing to 58 s.", "r²SCAN+SOC single point with band energies (6 atoms, 100 k-points, bands at 62 k-points): 9 s on 16 vCPUs (AMD EPYC).", "Gaussian-process model of a hybrid's correction to the bands, 3 runs: 1 s each on 4 vCPUs, summing to 3 s.", "HSE06+SOC single point with band energies, 2 runs (6 atoms, 75 k-points, light settings): 45 s (bands at 20 k-points) and 46 s (bands at 28 k-points) on 16 vCPUs (AMD EPYC).", "BoltzTraP2, band interpolation and Boltzmann transport (6 atoms, 5 bands, 131 irreducible k-points): 4 s on 4 vCPUs (Intel Xeon).", "BoltzTraP2, band interpolation and search for valleys (6 atoms, 5 bands, 131 irreducible k-points): 2 s on 4 vCPUs (Intel Xeon).", "Together these used 31 vCPU-minutes."]}}